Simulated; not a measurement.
{"formula": "MgAl2", "space_group": "Fd-3m", "property": "plasma frequency and Fermi velocity", "method": {"name": "r²SCAN", "program": "The DFT code and BoltzTraP2 26.3.1", "known_error": "In our tests on 28 metals, its plasma frequencies missed the measured ones by 13% in the median and were mostly too high, most of all in the magnets Fe and FeSn, at 1.7 and 2.6 times the measured."}, "notes": ["BoltzTraP2 interpolated the bands from 72 irreducible k-points. The sums over the Fermi surface are at 300 K, without spin–orbit coupling. The plasma frequency is Drude's, unscreened. All electrons are taken to have one mean free path λ, which isn't calculated. Correlations that make electrons heavier are left out."], "values": {"plasma_frequency_eV": 8.06, "rms_fermi_velocity_1e5_m_per_s": 11.4, "resistivity_times_mean_free_path_1e-16_ohm_m2": 8.95}, "structure": {"origin_choice": 2, "cell": {"a": 7.612}, "sites": [["Mg", "8a", 0.125, 0.125, 0.125], ["Al", "16d", 0.5, 0.5, 0.5]], "relaxed_in": "r²SCAN", "starting_structure": "a calculated one from the Alexandria database"}, "ground_state": {"method": "r²SCAN", "program": "dft", "energy_above_hull_meV_per_atom": 1, "magnetic_order": "none"}, "notes_on_the_results": {"notes": ["On their own k-mesh, these sums have 0.35 states per eV and atom at the Fermi level."]}, "run_times": {"this_property": ["r²SCAN single point with band energies, 3 runs (6 atoms, 432 k-points): from 5 s (bands at 35 k-points) to 12 s (bands at 320 k-points) on 4 vCPUs (AMD EPYC), summing to 23 s.", "BoltzTraP2, band interpolation and Boltzmann transport, 2 runs (6 atoms, 5 bands): 12 s (35 irreducible k-points) and 12 s (72 irreducible k-points) on 4 vCPUs (AMD EPYC).", "Together these used 3.1 vCPU-minutes."]}}